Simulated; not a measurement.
{"formula": "C6H7N3OS", "space_group": "P-1", "property": "orbital make-up of the electronic states", "method": {"name": "r²SCAN+rVV10, with Löwdin's projections of the states", "program": "our DFT code", "known_error": "In our tests on 61 crystals, our DFT code and VASP agreed within 0.05 eV on a centre and 1 point on a share nine times in ten, but another choice of orbitals often changes a share by 10 to 60% of itself, and typically moves a centre by 0.1 eV, or by 0.3 for an early metal's d and 0.7 for a metal's p."}, "notes": ["Our DFT code projects the states on free atoms' orbitals, made orthogonal by Löwdin's method, and our own script averages over energy, so counts and shares are approximate.", "A shell's centre is the mean energy of the middle 80% of its filled states, over all its element's atoms, and its marks are the means around their 10% and 90% points. Its count includes its share of the bonds, so a formally empty shell has one too.", "Energies are from the valence-band top, and states are counted down to −12 eV. A shell may have gaps between its marks, so its centre is a mean and needn't be a level. Weight in a distant band can pull a mark far out, and the centre too.", "The shares of the highest filled and the lowest empty state are means over any states that are degenerate with them. Those within 0.3 eV can differ, since a flatter band nearby can outweigh that state.", "The rest of the states lies in shells that aren't named, such as most elements' outer s, or in no orbital, as between the atoms.", "The remaining notes are on the crystal's structure and ground state.", "In a crystal of molecules, the gap in r²SCAN+rVV10 was typically 35 to 45% narrower than by G₀W₀ in our tests."], "caution": "Some of these results are doubtful; see the notes after them.", "structure": {"cell": {"a": 6.814, "b": 7.404, "c": 7.681, "alpha": 89.92, "beta": 65.12, "gamma": 73.35}, "sites": [["C", "2i", -0.0147, 0.1217, 0.2319], ["C", "2i", 0.0492, 0.551, 0.7508], ["C", "2i", 0.048, 0.2693, 0.1406], ["C", "2i", 0.201, 0.5187, 0.5556], ["C", "2i", 0.2535, 0.6761, 0.4598], ["C", "2i", 0.296, 0.3158, 0.4654], ["H", "2i", -0.0059, 0.5701, 0.1833], ["H", "2i", 0.0474, -0.0232, 0.1614], ["H", "2i", 0.1689, 0.2448, -0.0103], ["H", "2i", 0.2054, 0.9621, 0.5201], ["H", "2i", 0.4133, 0.9998, 0.7114], ["H", "2i", 0.4405, 0.0361, 0.1648], ["H", "2i", 0.4936, 0.3768, 0.2002], ["O", "2i", 0.2365, 0.1905, 0.5644], ["N", "2i", 0.1588, 0.8473, 0.5788], ["N", "2i", 0.4446, 0.9181, 0.8099], ["N", "2i", 0.4496, 0.2712, 0.2796], ["S", "2i", 0.4097, 0.679, 0.2212]], "relaxed_in": "r²SCAN+rVV10", "starting_structure": "a measured one from the Crystallography Open Database"}, "values": {"filled_shells": {"C 2p": {"electrons_per_atom": 2.5, "centre_eV": -5.62, "lower_mark_eV": -9.5, "upper_mark_eV": -2.2}, "H 1s": {"electrons_per_atom": 0.5, "centre_eV": -6.99, "lower_mark_eV": -10.3, "upper_mark_eV": -3.7}, "O 2p": {"electrons_per_atom": 4.7, "centre_eV": -3.55, "lower_mark_eV": -7.4, "upper_mark_eV": -1.5}, "N 2p": {"electrons_per_atom": 3.6, "centre_eV": -5.87, "lower_mark_eV": -10.3, "upper_mark_eV": -1.3}, "S 3p": {"electrons_per_atom": 4.4, "centre_eV": -1.4, "lower_mark_eV": -4.9, "upper_mark_eV": -0.2}}, "shares_within_0.3_eV_of_the_valence_band_top_percent": {"S 3p": 68, "C 2p": 15, "N 2p": 11, "O 2p": 2, "H 1s": 1, "the rest": 3}, "shares_within_0.3_eV_of_the_conduction_band_bottom_percent": {"C 2p": 73, "N 2p": 17, "O 2p": 3, "S 3p": 2, "H 1s": 1, "the rest": 4}, "shares_of_the_highest_filled_state_percent": {"S 3p": 70, "N 2p": 15, "C 2p": 10, "O 2p": 1, "the rest": 4}, "shares_of_the_lowest_empty_state_percent": {"C 2p": 72, "N 2p": 18, "O 2p": 2, "S 3p": 2, "H 1s": 1, "the rest": 4}}, "ground_state": {"method": "r²SCAN+rVV10", "program": "our DFT code", "energy_above_hull_meV_per_atom": 210, "magnetic_order": "none"}, "notes_on_the_results": {"notes": ["What a shell has below the lowest energy that is counted, as in the 2s bands of N, O and F, is left out, so its count can be short. That limit may run through a band here, so the marks and centres of H 1s and N 2p may depend on it.", "The remaining notes are on the crystal's structure and ground state.", "Its volume ends 5% smaller than in the measured structure from which it began. The calculation leaves out thermal and zero-point expansion."]}, "run_times": {"this_property": ["Our DFT code, r²SCAN+rVV10 single point with density of states (36 atoms, 80 k-points, 640-point k-mesh for the density of states): 64 s on 16 vCPUs (AMD EPYC)."]}}